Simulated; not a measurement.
{"formula": "Y3Pd2Al7", "space_group": "R-3m", "property": "plasma frequency and Fermi velocity", "method": {"name": "r²SCAN", "program": "The DFT code and BoltzTraP2 26.3.1", "known_error": "In our tests on 28 metals, its plasma frequencies missed the measured ones by 13% in the median and were mostly too high, most of all in the magnets Fe and FeSn, at 1.7 and 2.6 times the measured."}, "notes": ["BoltzTraP2 interpolated the bands from 1794 irreducible k-points. The sums over the Fermi surface are at 300 K, without spin–orbit coupling. The plasma frequency is Drude's, unscreened. All electrons are taken to have one mean free path λ, which isn't calculated. Correlations that make electrons heavier are left out."], "structure": {"cell": {"a": 5.488, "c": 25.96}, "sites": [["Y", "3a", 0, 0, 0], ["Y", "6c", 0, 0, 0.1437], ["Pd", "6c", 0, 0, 0.3355], ["Al", "3b", 0, 0, 0.5], ["Al", "18h", 0.1637, 0.8363, 0.2542]], "relaxed_in": "r²SCAN", "starting_structure": "a calculated one from the Alexandria database"}, "values": {"plasma_frequency_eV": 4.23, "rms_fermi_velocity_1e5_m_per_s": 5.5, "resistivity_times_mean_free_path_1e-16_ohm_m2": 15.9, "lowest_plasma_frequency_eV": 3.28, "highest_plasma_frequency_eV": 4.63, "resistivity_times_mean_free_path_along_best_axis_1e-16_ohm_m2": 13.1, "resistivity_times_mean_free_path_along_worst_axis_1e-16_ohm_m2": 27.1}, "ground_state": {"method": "r²SCAN", "program": "dft", "energy_above_hull_meV_per_atom": 0, "magnetic_order": "none"}, "notes_on_the_results": {"notes": ["The plasma frequency is 4.63 eV in the ab plane and 3.28 along c, with a root mean square of 4.23. On their own k-mesh, these sums have 0.43 states per eV and atom at the Fermi level.", "The resistivity times λ is 13.1 × 10⁻¹⁶ Ω m² in the ab plane and 27.1 along c, with a harmonic mean of 15.9."]}, "run_times": {"this_property": ["r²SCAN single point with band energies (12 atoms, 196 k-points, bands at 48 k-points): 13 s on 4 vCPUs (AMD EPYC).", "r²SCAN single point with band energies, 9 runs (12 atoms, 196 k-points): from 9 s (bands at 290 k-points) to 22 s (bands at 897 k-points) on 16 vCPUs (AMD EPYC), summing to 2.2 min.", "BoltzTraP2, band interpolation and Boltzmann transport, 5 runs (12 atoms, 5 bands): from 4 s (48 irreducible k-points) to 18 s (1,794 irreducible k-points) on 4 vCPUs (Intel Xeon), summing to 36 s.", "Together these used 39 vCPU-minutes."]}}